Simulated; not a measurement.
{"formula": "Sc3AgAu2", "space_group": "P-3m1", "property": "plasma frequency and Fermi velocity", "method": {"name": "r²SCAN", "program": "The DFT code and BoltzTraP2 26.3.1", "known_error": "In our tests on 28 metals, its plasma frequencies missed the measured ones by 13% in the median and were mostly too high, most of all in the magnets Fe and FeSn, at 1.7 and 2.6 times the measured."}, "notes": ["BoltzTraP2 interpolated the bands from 1791 irreducible k-points. The sums over the Fermi surface are at 300 K, without spin–orbit coupling. The plasma frequency is Drude's, unscreened. All electrons are taken to have one mean free path λ, which isn't calculated. Correlations that make electrons heavier are left out."], "structure": {"cell": {"a": 4.793, "c": 11.773}, "sites": [["Sc", "2c", 0, 0, 0.247], ["Sc", "2d", "1/3", "2/3", 0.0788], ["Sc", "2d", "1/3", "2/3", 0.5808], ["Ag", "2d", "1/3", "2/3", 0.3282], ["Au", "1a", 0, 0, 0], ["Au", "1b", 0, 0, 0.5], ["Au", "2d", "1/3", "2/3", 0.8217]], "relaxed_in": "r²SCAN", "starting_structure": "a calculated one from the Alexandria database"}, "values": {"plasma_frequency_eV": 4.34, "rms_fermi_velocity_1e5_m_per_s": 4.74, "resistivity_times_mean_free_path_1e-16_ohm_m2": 12.9, "lowest_plasma_frequency_eV": 4.11, "highest_plasma_frequency_eV": 4.45, "resistivity_times_mean_free_path_along_best_axis_1e-16_ohm_m2": 12.4, "resistivity_times_mean_free_path_along_worst_axis_1e-16_ohm_m2": 13.9}, "ground_state": {"method": "r²SCAN", "program": "dft", "energy_above_hull_meV_per_atom": 7, "magnetic_order": "none"}, "notes_on_the_results": {"notes": ["The plasma frequency is 4.45 eV in the ab plane and 4.11 along c, with a root mean square of 4.34. On their own k-mesh, these sums have 0.63 states per eV and atom at the Fermi level.", "The resistivity times λ is 12.4 × 10⁻¹⁶ Ω m² in the ab plane and 13.9 along c, with a harmonic mean of 12.9."]}, "run_times": {"this_property": ["r²SCAN single point with band energies, 10 runs (12 atoms, 243 k-points): from 15 s (bands at 119 k-points) to 57 s (bands at 896 k-points) on 16 vCPUs, summing to 4.3 min.", "BoltzTraP2, band interpolation and Boltzmann transport, 5 runs (12 atoms, 9 bands): from 4 s (50 irreducible k-points) to 24 s (1,791 irreducible k-points) on 4 vCPUs (AMD EPYC), summing to 45 s.", "Together these used 72 vCPU-minutes."]}}